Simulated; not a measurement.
{"formula": "Cu2ScAlO4", "space_group": "P-3m1", "property": "lattice thermal conductivity", "of": {"temperature_K": 600}, "method": {"name": "the phonons' Boltzmann equation with three-phonon, four-phonon and isotope scattering, and wave-like tunnelling between branches, on forces from r²SCAN", "program": "The DFT code, phono3py 4.13 and FourPhonon 1.3, with our own scripts for the force constants", "known_error": "In our test of r²SCAN near 300 K on 7 crystals with such strongly damped phonons, it was typically a factor of 1.4 from the measured value, and mostly too low."}, "notes": ["The crystal is taken as perfectly ordered, and any mixing of its elements on one kind of site, as in a solid solution, would usually lower the conductivity, and greatly if their masses differ widely.", "The conductivity is a mean over directions, for the perfect lattice as it is at 0 K, whether or not that survives to this temperature.", "The force constants were fitted to the forces in 108 randomly displaced supercells, with Born charges found by perturbation theory with r²SCAN.", "The strongest bonds set the cubic forces' share, which says little of a loosely held atom.", "The carriers' medians are weighted by the heat that each mode carries, and that of the free path needn't be the product of the other two. These medians follow whichever modes still carry the heat, so more scattering can raise them.", "Branches are counted from the lowest at each wavevector.", "The phonons' mesh has 1,445 wavevectors, and a listed mode's share of the heat is that of all its equivalent wavevectors together. The modes nearest Γ also stand for the longer waves that the mesh misses, so their shares, and those of the lowest frequencies, depend on the mesh. The four-phonon rates are sampled at random, so the lifetime and share of a mode that is scattered mostly that way can be far off.", "Tunnelling between branches is in the conductivity, and is left out of the shares of the heat and of the medians.", "An element's sites are numbered in the order in which the structure lists them.", "Wavevectors q are in the reciprocal axes of the conventional cell.", "The remaining notes are on the crystal's structure and ground state.", "r²SCAN binds monovalent Cu in oxides too weakly against divalent Cu and the metal, by about 0.1 eV for each Cu atom in our test against measurement. So it makes Cu₂O unstable against CuO and Cu, though the real one is stable.", "r²SCAN puts Cu's and Ag's filled d levels too high, so such a compound's gap is typically 0.8 to 1.5 eV too narrow, and can close."], "caution": "Some of these results are doubtful; see the notes after them.", "structure": {"cell": {"a": 3.029, "c": 11.388}, "sites": [["Cu", "2d", "1/3", "2/3", 0.257], ["Sc", "1a", 0, 0, 0], ["Al", "1b", 0, 0, 0.5], ["O", "2d", "1/3", "2/3", 0.0964], ["O", "2d", "1/3", "2/3", 0.4197]], "relaxed_in": "r²SCAN", "starting_structure": "a calculated one from the Open Quantum Materials Database"}, "values": {"conductivity_W_per_m_K": 8.0, "conductivity_by_axis_W_per_m_K": {"a": 6.8, "b": 6.8, "c": 11}, "isotopically_pure_conductivity_W_per_m_K": 8.1, "conductivity_in_100_nm_grains_W_per_m_K": 6.0, "conductivity_by_axis_within_one_100_nm_grain_W_per_m_K": {"a": 5.6, "b": 5.6, "c": 7.0}, "frequency_below_which_heat_is_carried_in_100_nm_grains_cm-1": {"50%": 146, "90%": 383}, "percent_of_heat_by_the_lowest_three_branches_in_100_nm_grains": 25, "lattice_thermal_diffusivity_mm2_per_s": 2.4, "isochoric_heat_capacity_MJ_per_m3_K": 3.38, "heat_carriers": {"median_free_path_nm": 15, "median_speed_km_per_s": 4.2, "median_lifetime_ps": 3.5, "percent_of_heat_capacity_that_carries_half_the_heat": 1.4}, "frequency_below_which_heat_is_carried_cm-1": {"50%": 116, "90%": 337}, "percent_of_heat_by_frequency_cm-1": {"0 to 50": 18, "50 to 100": 29, "100 to 150": 15, "150 to 200": 9, "200 to 250": 9, "250 to 300": 7, "300 to 350": 3, "350 to 400": 3, "400 to 450": 2, "over 450": 4}, "percent_of_heat_by_branch": {"1": 16, "2": 11, "3": 9, "4": 4, "5": 19, "6": 6, "7 to 24": 35}, "modes_that_carry_the_most_heat": [{"branch": 5, "at": "q = (0, 0, 1/5)", "equivalent_wavevectors": 2, "frequency_cm-1": 59, "speed_km_per_s": 9.9, "lifetime_ps": 38, "percent_of_heat": 4.8}, {"branch": 1, "at": "q = (1/17, 0, 0)", "equivalent_wavevectors": 6, "frequency_cm-1": 18, "speed_km_per_s": 2.5, "lifetime_ps": 120, "percent_of_heat": 3.9}, {"branch": 3, "at": "q = (1/17, 0, 1/5)", "equivalent_wavevectors": 6, "frequency_cm-1": 66, "speed_km_per_s": 7.8, "lifetime_ps": 12, "percent_of_heat": 2.9}, {"branch": 3, "at": "q = (0, 1/17, 1/5)", "equivalent_wavevectors": 6, "frequency_cm-1": 67, "speed_km_per_s": 7.6, "lifetime_ps": 12, "percent_of_heat": 2.8}, {"branch": 2, "at": "q = (0, 0, 1/5)", "equivalent_wavevectors": 2, "frequency_cm-1": 15, "speed_km_per_s": 2.6, "lifetime_ps": 250, "percent_of_heat": 2.1}, {"branch": 1, "at": "q = (0, 0, 1/5)", "equivalent_wavevectors": 2, "frequency_cm-1": 15, "speed_km_per_s": 2.6, "lifetime_ps": 250, "percent_of_heat": 2.1}, {"branch": 2, "at": "q = (1/17, 1/17, 1/5)", "equivalent_wavevectors": 12, "frequency_cm-1": 56, "speed_km_per_s": 4.8, "lifetime_ps": 9.6, "percent_of_heat": 1.4}, {"branch": 2, "at": "q = (0, 1/17, 1/5)", "equivalent_wavevectors": 6, "frequency_cm-1": 44, "speed_km_per_s": 4.3, "lifetime_ps": 17, "percent_of_heat": 1.2}], "heat_capacity_weighted_anharmonic_linewidth_percent_of_frequency": 5.2, "that_linewidth_without_four_phonon_scattering_percent": 2.8, "cubic_forces_at_classical_thermal_displacements_percent_of_harmonic": 23, "four_phonon_percent_of_heat_carrying_phonons_scattering": 19, "tunnelling_percent_of_conductivity": 6}, "ground_state": {"method": "r²SCAN", "program": "dft", "energy_above_hull_meV_per_atom": 83, "magnetic_order": "none"}, "notes_on_the_results": {"notes": ["The conductivity would be 32% higher without four-phonon scattering, and 1% lower in the relaxation-time approximation.", "Our own correction for the longest sound waves, which phono3py's mesh samples poorly, gives 9% of the conductivity.", "The grains' walls are taken to scatter every phonon. The conductivity in grains includes 0.49 W/(m K) of tunnelling, which was calculated again with the walls' scattering added to the modes' widths. The values by axis within one grain include tunnelling.", "Tunnelling isn't calculated again for the mean values without four-phonon scattering and with one isotope of each element, but is held at 0.49 W/(m K).", "By the fitted force constants, the lowest optical mode at Γ is 64 cm⁻¹, moving the atoms mostly perpendicular to c, with 44% of its kinetic energy on O (23% on O2 and 21% on O1), 33% on Sc and 21% on Al; and the lowest mode of the waves that double the cell, at A, is 37 cm⁻¹, moving the atoms mostly perpendicular to c, with 41% of its kinetic energy on Sc, 31% on Cu and 28% on O (28% on O1). Under 40 cm⁻¹ the fit can be off by tens of cm⁻¹, and can hide a weak instability. A mode can be low because its atoms are heavy, so these shares needn't show which atom is held most loosely.", "At 600 K its phonons are strongly damped. Heat then also shifts their frequencies, which is left out, and can change the value by a third or more.", "A separate calculation of its harmonic spectrum, by frozen waves, found no imaginary mode at its own wavevectors."]}, "run_times": {"this_property": ["Drawing of randomly displaced supercells: 1 s on 4 vCPUs (Intel Xeon).", "r²SCAN single point, 110 runs: from 8 s (24 atoms, 9 k-points) to 27 s (40 atoms, 12 k-points) on 4 vCPUs (AMD EPYC), summing to 26 min.", "r²SCAN single point, 2 runs (40 atoms, 24 k-points): 14 to 15 s each on 16 vCPUs (AMD EPYC).", "r²SCAN DFPT permittivity and Born charges with their ground state (8 atoms, 225 k-points, further k-points of its own for the field's response): 10 s on 16 vCPUs (AMD EPYC).", "phono3py and FourPhonon, phonon Boltzmann transport with three-phonon scattering and randomly sampled four-phonon processes, after a fit of force constants to given forces (8 atoms, 1,445 three-phonon q-points): 8.3 min on 16 vCPUs (AMD EPYC).", "Together these used 4.1 vCPU-hours."]}}